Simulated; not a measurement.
{"defect": "a vacancy of O", "passivant": "H", "place": "0.8 Å into the amorphous SiO₂ from interface 1, the Si face, (0001), of 4H-SiC under SiO₂", "stack": "SiO₂ on the polar faces of 4H-SiC (model 3)", "series": ["the passivants of one O vacancy (at O261, a vacancy of O) in a stack of SiO₂ on the polar faces of 4H-SiC (model 3), by the passivant"], "model": "The clean cell has 280 atoms and is 11.1 × 11.1 Å in the plane. It repeats 15 Å of 4H-SiC and 12 Å of amorphous SiO₂, with no vacuum. In the plane the 4H-SiC has r²SCAN's lattice constant (a = 3.078 Å). The film is one small, fully bonded network of about 2.2 g/cm³, which stands in for the glass. Interface 1 has 11 Si–O bonds to the film, with one C adatom on a hollow between three Si (the H3 site). Interface 2 has six C–Si and three C–O bonds to the film. The cell is one of 48 networks that were annealed by switching bonds under a model of springs, with eight H atoms on chosen sorts of site. The learned potential PET-MAD relaxed the lowest, and r²SCAN chose among eight for a low energy, a clean gap, a small field in the channel and a usual density. The cell was aged until 47 anneals and pushes with PET-MAD proposed nothing that r²SCAN put 0.01 eV lower. r²SCAN then relaxed its atoms and its period. A real interface has many local structures, and this is only one.", "method": "Plane-wave PAW DFT in our DFT code, with waves that fade out about a cutoff of 510 eV and end at 561, the one k-point (¼, ¼, ¼) and 0.01 eV of Gaussian smearing. The meta-GGA r²SCAN and the screened hybrid HSE06 each relaxed all the atoms, at a fixed lattice. The learned potential PET-MAD, which knows no charge, relaxed 48 starts of the bare defect and 48 with the passivant, and proposed their forms. Rough neutral single points, and then the relaxed states' orbitals, suggested which charges could be stable with the Fermi level between about -1.6 and 4.7 eV on HSE06's scale below. No charge past ±4 was tried, nor past ±2 in a cell that differs from the clean one only by an O atom or an added H. r²SCAN relaxed the likeliest forms, and any that were built by rule, with the charge +2, +1, 0, −1 or −2 when bare and +3, +2, +1, 0 or −1 with the passivant. In each charge that the bare defect or the passivated one held, it also relaxed any new form among the lowest two that another learned potential found from those forms and 32 or more distortions. For the bare and the passivated defect that search had two rounds, whose starts and forms are counted together, repeats included. The second had more and other distortions, and handed up to twice as many forms to r²SCAN. HSE06 relaxed the lowest of them, and further starts. Each charge's lowest state was then solved again with a free spin and a search for lower electronic states. A charge counts only if it stays at the defect, and its periodic images are removed by this study's own solution of Komsa and Pasquarello's model for layered dielectrics. The single points are only of the charges that HSE06 holds. So small a cell can't show a shallow level. A layer's band edges are calculated apart, in the same functional on a k-mesh, and lined up by the potential at its inner atoms. They are the bulk material's, and lack a thin layer's confinement, though a monolayer's are those of the lone sheet. A crystal's have r²SCAN's shift from spin–orbit coupling, which nothing else has, and a glass's lie in the tails of its bands. No energy has vibrations or temperature.", "known_errors": "Against 10 measured activation energies of H₂'s reaction with dangling bonds and of the H's loss, with zero-point terms, HSE06 was 0.35 eV off on average (16% of their size). That missed our marks, but beat predicting no change between like cases. The others' mean misses were: HISS 0.36 eV (17%), r²SCAN 0.39 eV (18%). At the Si and Ge of a channel, its barriers counted from H₂ in the gas were on average 0.33 eV too low (21%), and its energies to free an H atom 0.48 eV too high (18%). Some of the measured barriers count from H₂ dissolved in the oxide, which could move that first error by 0.1 eV (6%) either way. Those are all in Si, SiGe, SiC or SiO₂, and no other material's, passivant's or step's energy was checked. r²SCAN's anharmonic X–H stretches were on average 2.6% from 12 measured ones, some of them on free surfaces. That failed our check, as it did no better between like cases than predicting no change. Against 10 measured levels of dangling bonds at Si and SiC under SiO₂, HSE06 was 0.58 eV off on average (28% of the gap). That failed our check, as it did no better between like cases than predicting no change. On Si its +1/0 levels were on average 0.31 eV too low (28%), and its 0/−1 levels 0.13 eV too high (12%). On SiC those of a C adatom over a second-layer C, which may not be the measured centre, were 2.01 eV too high (62%). On the hollow site, which was tried afterwards, its +1/0 level was 0.43 eV too low (13%), and its 0/−1 level 0.92 eV too high (28%). Against 46 measured levels of main-group defects in bulk crystals, placed in the middle of such stacks' channels, HSE06 gave a value for 43, and was 0.13 eV off on average (7% of the gap). That missed our marks, but beat predicting no change between like cases. Against 24 measured levels of transition metals placed likewise, HSE06 was 0.18 eV off on average (13% of the gap). That passed our check. Against 9 measured levels in insulators, which are less surely assigned, HSE06 gave a value for 7, and was 0.54 eV off on average (8% of the insulator's calculated gap), mostly too low. That missed our marks, but beat predicting no change between like cases. Against 36 measured valence offsets at insulators, HSE06 was 0.73 eV off on average (36% of their size), mostly too low. That missed our marks, but beat predicting no change between like cases. HSE06's isotropic hyperfine couplings were a median of 22% from 9 measured ones. That missed our marks, but beat predicting no change between like cases. This stack's HSE06 barrier for holes from 4H-SiC into amorphous SiO₂, at its (0001) face, is 0.30 eV (11%) under the median of 4 laboratories' measurements, which span 1.1 eV. This stack's HSE06 barrier for electrons from the valence edge of 4H-SiC into amorphous SiO₂, at its (0001) face, is 1.05 eV (18%) under one laboratory's measurement. A 4×4 k-mesh moved r²SCAN's formation energies of seven defects by up to 0.03 eV (about 1%) in a stack on Si that is 12 Å wide, and a Si vacancy's by 0.18 eV (about 5%) in one of 11 Å. The search for forms had one round unless the method says two, and it can miss a lower one, above all in a glass. After one round, a harder search put some charge over 0.1 eV lower in r²SCAN in 18 of 70 random defects, by 0.55 eV on average (19% of those formation energies) and up to 1.3. After two, a third round did so in 8 of 50 others, by 0.47 eV on average (23% of those formation energies) and up to 1.0. A state with fewer than two unpaired electrons had our DFT code's light search for lower electronic states, and its standard one lowered none of 180 such states. In 139 defects, VASP's r²SCAN levels on the same structures differed by 0.02 eV on average (0.8% of the first layer's HSE06 gap). In 73 cases drawn at random, a wider search from another seed found a passivated form over 0.1 eV lower in r²SCAN for 21, by up to 3.44 eV (74% of its binding energy). In 69 cases, VASP's r²SCAN binding energy on the same structures differed by 0.03 eV on average (0.5%).", "notes": ["In HSE06's charge +3 the passivant has left the vacancy's neighbours, and bonds only to O233. That charge's energies and levels are those of the open vacancy with the passivant beside it.", "In HSE06's charge +2 the passivant has left the vacancy's neighbours, and bonds only to O233. That charge's energies and levels are those of the open vacancy with the passivant beside it.", "The lone interstitial: In HSE06's charge +1 it brings the new bond O249–H281. In HSE06's charge −1 it brings the new bond Si218–H281.", "At a level outside the gap of 4H-SiC, one of the two charges would in time give its carrier to those bands. It stays at the defect here, since this thin cell's gap is wider or its own atoms hold it.", "Bare: The defect may have further levels in its own layer's wider gap, since a charge whose orbital lies in the bands of 4H-SiC can't be kept on it here.", "With the passivant: The defect may have further levels in its own layer's wider gap, since a charge whose orbital lies in the bands of 4H-SiC can't be kept on it here.", "With the passivant: In charge 0 it lies 2.2 Å into the amorphous SiO₂ from interface 1, the Si face, (0001), of 4H-SiC under SiO₂.", "With the passivant: In charge −1 it lies 2.1 Å into the amorphous SiO₂ from interface 1, the Si face, (0001), of 4H-SiC under SiO₂."], "conventions": "Edges, levels and orbitals count from each functional's own valence edge of 4H-SiC, where that layer comes nearest to the bare defect, though a lone interstitial inside that layer counts from the edge at its own place. A built-in field makes that edge vary with depth, which moves any energy that changes the charge. A binding energy is what it takes to remove the passivant, and a reaction energy is negative where passivation gives energy off. An energy at an edge or at mid-gap has the Fermi level there in 4H-SiC, and each defect in its lowest held charge. Atoms keep their numbers in the clean stack, added ones follow those, and z runs across the layers. Each near atom is at its periodic image nearest the defect, so a bond may cross the cell's edge. An IAO charge is an atom's charge in our DFT code's intrinsic atomic orbitals.", "band_edges_eV": {"HSE06": {"4H-SiC": {"valence": 0.0, "conduction": 3.13}, "amorphous SiO₂": {"valence": -2.55, "conduction": 4.92}}, "HISS": {"4H-SiC": {"valence": 0.0, "conduction": 3.67}, "amorphous SiO₂": {"valence": -2.91, "conduction": 5.63}}, "TASK": {"4H-SiC": {"valence": 0.0, "conduction": 2.96}, "amorphous SiO₂": {"valence": -2.34, "conduction": 6.15}}, "r²SCAN": {"4H-SiC": {"valence": 0.0, "conduction": 2.6}, "amorphous SiO₂": {"valence": -2.11, "conduction": 4.26}}, "G₀W₀ from HSE06, in the bulk crystal, on HSE06's scale, with no like correction to the defect's levels": {"known_error": "G₀W₀'s edges aren't shown to be better than the hybrids'. It has no vertex terms or vibrations, its gap of Si is 1.41 eV, or 26% over the 1.12 measured at room temperature, and a start from r²SCAN made seven crystals' gaps 6 to 15% narrower.", "4H-SiC": {"valence": -0.68, "conduction": 3.01}}}, "binding_energy_eV": {"against a free H atom": {"with both in charge +2": {"HSE06": 2.47, "HISS": 2.43}, "with both in charge +1": {"HSE06": 4.27, "HISS": 4.41, "r²SCAN": 4.29}, "with both in charge 0": {"HSE06": 1.3, "HISS": 1.39, "r²SCAN": 1.51}, "at the valence edge": {"HSE06": 3.18, "HISS": 3.49, "r²SCAN": 2.89}, "at mid-gap": {"HSE06": 1.61, "HISS": 1.72, "r²SCAN": 1.59}, "at the conduction edge": {"HSE06": 1.6, "HISS": 1.72, "r²SCAN": 1.64}}, "against interstitial H, as found at one place 5.0 Å into the amorphous SiO₂": {"at the valence edge, where HSE06 gives that the charge +1": {"HSE06": 0.56, "r²SCAN": 0.68}, "at mid-gap, where HSE06 gives that the charge +1": {"HSE06": 0.56, "r²SCAN": 0.68}, "at the conduction edge, where HSE06 gives that the charge −1": {"HSE06": -0.03, "r²SCAN": -0.03}}}, "reaction_energy_at_mid-gap_eV": {"exchanging atoms with H₂ molecules": {"HSE06": 0.66, "HISS": 0.54, "r²SCAN": 0.74}}, "effect on the gap of 4H-SiC": {"bare, it is neutral across the gap; with the passivant, it has a deep level in the gap": ["HSE06", "TASK", "r²SCAN"], "bare, it has a deep level in the gap; with the passivant, it has a deep level in the gap": ["HISS"]}, "lowest_held_charges_as_the_Fermi_level_rises_through_that_gap": {"bare": {"HSE06": ["0"], "HISS": ["+2", "0"], "TASK": ["0"], "r²SCAN": ["0"]}, "passivated": {"HSE06": ["+1", "0", "−1"], "HISS": ["+1", "0", "−1"], "TASK": ["+1", "0", "−1"], "r²SCAN": ["+1", "0", "−1"]}}, "charge_transition_levels_eV": {"bare": {"+2/+1, which are never the lowest together in HSE06": {"HSE06": 0.64, "HISS": 0.92, "TASK": 0.23, "r²SCAN": 0.16}, "+2/0": {"HSE06": -0.22, "HISS": 0.03, "TASK": -0.56, "r²SCAN": -0.62}, "+1/0, which are never the lowest together in HSE06": {"HSE06": -1.09, "HISS": -0.85, "TASK": -1.35, "r²SCAN": -1.39}}, "passivated": {"+3/+2, which are never the lowest together in HSE06": {"HSE06": -0.63, "HISS": -0.33, "TASK": -0.96}, "+3/+1": {"HSE06": -0.89, "HISS": -0.7, "TASK": -1.4, "r²SCAN": -1.34}, "+2/+1, which are never the lowest together in HSE06": {"HSE06": -1.15, "HISS": -1.06, "TASK": -1.84}, "+1/0": {"HSE06": 1.87, "HISS": 2.17, "TASK": 1.45, "r²SCAN": 1.39}, "0/−1": {"HSE06": 2.84, "HISS": 3.34, "TASK": 2.67, "r²SCAN": 2.47}}}, "agreement_of_the_functionals": {"spread_of_the_binding_energy_at_mid-gap": "0.13 eV, or 8% of HSE06's binding energy", "all_give_the_reaction_with_the_elements_one_sign": true}, "bare_at_mid-gap_in_HSE06": [{"charge": "0", "net_spin_moment_mu_B": 0, "atoms": [{"atom": "Si194", "bonds_angstrom": {"O265": 1.617, "O248": 1.638, "O253": 1.684, "Si166": 2.355}, "bond_angles_degrees": [93.6, 102.0, 112.8, 114.2, 114.4, 120.5], "iao_charge": 1.42, "iao_charge_in_the_clean_stack": 1.81}, {"atom": "Si166", "bonds_angstrom": {"C152": 1.891, "C159": 1.894, "C151": 1.927, "Si194": 2.355}, "bond_angles_degrees": [91.5, 108.2, 109.3, 110.3, 111.8, 123.3], "iao_charge": 0.67, "iao_charge_in_the_clean_stack": 1.26}], "distances_across_the_defect_angstrom": {"Si194–Si166": 2.36}, "new_bonds_angstrom": {"Si166–Si194": 2.36}, "largest_move_of_a_host_atom_angstrom": {"within 5 Å": 0.53, "beyond": 0.15}, "included_correction_for_periodic_images_eV": 0.0}], "passivated_in_HSE06": [{"charge": "+3", "net_spin_moment_mu_B": 0, "atoms": [{"atom": "H281", "bonds_angstrom": {"O233": 0.969}, "iao_charge": 0.45}, {"atom": "Si194", "bonds_angstrom": {"O253": 1.592, "O265": 1.605, "O248": 1.641, "O231": 1.791}, "bond_angles_degrees": [84.3, 96.3, 102.0, 109.2, 129.3, 138.9], "iao_charge": 1.83, "iao_charge_in_the_clean_stack": 1.81}, {"atom": "Si166", "bonds_angstrom": {"C159": 1.801, "C152": 1.807, "C151": 1.834}, "bond_angles_degrees": [115.5, 119.2, 121.7], "iao_charge": 1.13, "iao_charge_in_the_clean_stack": 1.26}], "distances_across_the_defect_angstrom": {"Si194–Si166": 3.66}, "new_bonds_angstrom": {"Si194–O231": 1.79, "O233–H281": 0.97}, "largest_move_of_a_host_atom_angstrom": {"within 5 Å": 1.03, "beyond": 0.35}, "localised_orbitals": [{"eV": 1.1, "spin": "both", "filling": 0.0, "share_on_the_near_atoms": 0.66, "largest_shares": {"Si166": 0.38, "C159": 0.06}}], "included_correction_for_periodic_images_eV": 1.16}, {"charge": "+2", "net_spin_moment_mu_B": 1, "atoms": [{"atom": "H281", "bonds_angstrom": {"O233": 0.991}, "iao_charge": 0.42}, {"atom": "Si194", "bonds_angstrom": {"O248": 1.602, "O265": 1.605, "O253": 1.629, "Si166": 2.58}, "bond_angles_degrees": [91.3, 103.6, 105.2, 118.0, 118.9, 119.0], "iao_charge": 1.57, "iao_charge_in_the_clean_stack": 1.81}, {"atom": "Si166", "bonds_angstrom": {"C159": 1.841, "C152": 1.852, "C151": 1.883, "Si194": 2.58}, "bond_angles_degrees": [85.5, 104.3, 112.3, 115.1, 116.7, 118.6], "iao_charge": 0.83, "iao_charge_in_the_clean_stack": 1.26}], "distances_across_the_defect_angstrom": {"Si194–Si166": 2.58}, "new_bonds_angstrom": {"Si166–Si194": 2.58, "O233–H281": 0.99}, "largest_move_of_a_host_atom_angstrom": {"within 5 Å": 0.6, "beyond": 0.13}, "hirshfeld_spins": {"Si194": 0.24, "Si166": 0.19, "C152": 0.09, "O265": 0.06}, "hyperfine_couplings_MHz": [{"atom": "Si194", "isotope": "Si-29", "isotropic": -247.3, "principal_values": [-299.1, -221.6, -221.3]}, {"atom": "Si166", "isotope": "Si-29", "isotropic": 26.5, "principal_values": [-23.6, 51.0, 52.1]}, {"atom": "O265", "isotope": "O-17", "isotropic": -21.4, "principal_values": [-42.7, -11.0, -10.6]}, {"atom": "C152", "isotope": "C-13", "isotropic": 12.0, "principal_values": [0.5, 0.7, 34.9]}], "localised_orbitals": [{"eV": -0.28, "spin": "down", "filling": 0.0, "share_on_the_near_atoms": 0.76, "largest_shares": {"Si194": 0.21, "Si166": 0.21, "C152": 0.09, "O265": 0.06}}], "included_correction_for_periodic_images_eV": 0.47}, {"charge": "+1", "net_spin_moment_mu_B": 0, "atoms": [{"atom": "H281", "bonds_angstrom": {"Si194": 1.588, "Si166": 1.617}, "bond_angles_degrees": [133.1], "iao_charge": -0.19}, {"atom": "Si194", "bonds_angstrom": {"O265": 1.581, "H281": 1.588, "O248": 1.597, "O253": 1.615}, "bond_angles_degrees": [95.8, 100.2, 105.3, 108.9, 120.4, 120.6], "iao_charge": 1.73, "iao_charge_in_the_clean_stack": 1.81}, {"atom": "Si166", "bonds_angstrom": {"H281": 1.617, "C152": 1.836, "C159": 1.841, "C151": 1.857}, "bond_angles_degrees": [96.8, 101.8, 107.9, 113.2, 115.6, 118.2], "iao_charge": 1.05, "iao_charge_in_the_clean_stack": 1.26}], "distances_across_the_defect_angstrom": {"Si194–Si166": 2.94}, "new_bonds_angstrom": {"Si166–H281": 1.62, "Si194–H281": 1.59}, "largest_move_of_a_host_atom_angstrom": {"within 5 Å": 0.3, "beyond": 0.1}, "included_correction_for_periodic_images_eV": 0.13, "near_atoms_angstrom": {"Si194": [-0.18, 0.03, -0.34], "O265": [0.33, -1.27, 0.39], "O248": [-1.36, 0.68, 0.51], "O253": [0.86, 0.97, -1.16], "H281": [-1.02, -0.73, -1.46], "Si198": [1.19, -2.52, -0.24], "O231": [-0.49, 3.02, 0.72], "Si166": [-0.9, -0.82, -3.07], "O271": [-2.07, 2.27, -1.33], "C152": [-0.46, 0.91, -3.51], "O233": [0.23, -3.51, -1.12], "O269": [2.03, 3.25, 0.66], "C151": [0.44, -2.04, -3.47], "O238": [1.85, -1.69, 3.24], "O225": [3.28, 0.52, 2.8], "C159": [-2.64, -1.31, -3.39], "O221": [-3.37, -3.03, -1.16], "Si216": [2.66, -0.46, 3.94], "Si180": [-3.06, -3.06, -2.8]}}, {"charge": "0", "net_spin_moment_mu_B": 1, "atoms": [{"atom": "H281", "bonds_angstrom": {"Si194": 1.46}, "iao_charge": -0.17}, {"atom": "Si194", "bonds_angstrom": {"H281": 1.46, "O265": 1.616, "O248": 1.641, "O253": 1.66}, "bond_angles_degrees": [100.4, 105.5, 110.0, 110.6, 114.7, 115.7], "iao_charge": 1.54, "iao_charge_in_the_clean_stack": 1.81}, {"atom": "Si166", "bonds_angstrom": {"C152": 1.883, "C159": 1.887, "C151": 1.907}, "bond_angles_degrees": [109.8, 111.5, 114.5], "iao_charge": 0.73, "iao_charge_in_the_clean_stack": 1.26}], "distances_across_the_defect_angstrom": {"Si194–Si166": 3.52}, "new_bonds_angstrom": {"Si194–H281": 1.46}, "largest_move_of_a_host_atom_angstrom": {"within 5 Å": 0.73, "beyond": 0.07}, "hirshfeld_spins": {"Si166": 0.54}, "hyperfine_couplings_MHz": [{"atom": "Si166", "isotope": "Si-29", "isotropic": -548.4, "principal_values": [-694.6, -475.6, -475.1]}, {"atom": "Si144", "isotope": "Si-29", "isotropic": -38.0, "principal_values": [-43.8, -35.6, -34.6]}, {"atom": "C159", "isotope": "C-13", "isotropic": 25.4, "principal_values": [20.6, 20.9, 34.6]}, {"atom": "C151", "isotope": "C-13", "isotropic": 23.6, "principal_values": [18.8, 19.0, 33.0]}], "localised_orbitals": [{"eV": 1.15, "spin": "up", "filling": 1.0, "share_on_the_near_atoms": 0.79, "largest_shares": {"Si166": 0.47, "C159": 0.07}}, {"eV": 3.35, "spin": "down", "filling": 0.0, "share_on_the_near_atoms": 0.57, "largest_shares": {"Si166": 0.35}}], "included_correction_for_periodic_images_eV": 0.0}, {"charge": "−1", "net_spin_moment_mu_B": 0, "atoms": [{"atom": "H281", "bonds_angstrom": {"Si194": 1.469}, "iao_charge": -0.2}, {"atom": "Si194", "bonds_angstrom": {"H281": 1.469, "O265": 1.622, "O248": 1.651, "O253": 1.674}, "bond_angles_degrees": [100.1, 103.7, 103.8, 105.9, 117.1, 124.1], "iao_charge": 1.5, "iao_charge_in_the_clean_stack": 1.81}, {"atom": "Si166", "bonds_angstrom": {"C152": 1.966, "C159": 1.971, "C151": 2.011}, "bond_angles_degrees": [102.4, 104.4, 106.5], "iao_charge": 0.28, "iao_charge_in_the_clean_stack": 1.26}], "distances_across_the_defect_angstrom": {"Si194–Si166": 3.21}, "new_bonds_angstrom": {"Si194–H281": 1.47}, "largest_move_of_a_host_atom_angstrom": {"within 5 Å": 0.65, "beyond": 0.05}, "localised_orbitals": [{"eV": 2.35, "spin": "both", "filling": 1.0, "share_on_the_near_atoms": 0.83, "largest_shares": {"Si166": 0.49}}], "included_correction_for_periodic_images_eV": 0.06}], "hydrogen's_vibrations_in_r²SCAN": {"charge": "+1", "harmonic_modes_of_its_H_with_all_other_atoms_held_per_cm": [784, 1153, 2015], "their_zero_point_energy_eV": {"H": 0.245, "D": 0.173}}, "higher_forms_with_the_passivant": {"charge +3": {"r²SCAN": [{"eV_higher": 0.63, "net_spin_moment_mu_B": 0, "new_bonds_angstrom": {"Si194–O231": 1.78, "O248–H281": 0.98}}, {"eV_higher": 0.87, "net_spin_moment_mu_B": 0, "new_bonds_angstrom": {"Si194–O231": 1.81, "O253–H281": 1.01}}]}, "charge +1": {"HSE06": [{"eV_higher": 0.1, "net_spin_moment_mu_B": 0, "new_bonds_angstrom": {"Si166–O265": 2.02, "Si194–H281": 1.46}}], "r²SCAN": [{"eV_higher": 0.07, "net_spin_moment_mu_B": 0, "new_bonds_angstrom": {"Si194–H281": 1.46}}, {"eV_higher": 0.1, "net_spin_moment_mu_B": 0, "new_bonds_angstrom": {"Si166–O265": 2.07, "Si194–H281": 1.46}}, {"eV_higher": 0.22, "net_spin_moment_mu_B": 0, "new_bonds_angstrom": {"Si166–Si194": 2.37, "O253–H281": 0.98}}, {"eV_higher": 0.52, "net_spin_moment_mu_B": 0, "new_bonds_angstrom": {"Si166–Si194": 2.35, "O233–H281": 0.99}}, {"eV_higher": 0.55, "net_spin_moment_mu_B": 0, "new_bonds_angstrom": {"Si166–Si194": 2.34, "O248–H281": 0.97}}, {"eV_higher": 0.62, "net_spin_moment_mu_B": 0, "new_bonds_angstrom": {"Si166–Si194": 2.35, "O265–H281": 0.97}}, {"eV_higher": 0.87, "net_spin_moment_mu_B": 0, "new_bonds_angstrom": {"C159–H281": 1.1, "Si166–Si194": 2.33}, "broken_bonds_angstrom": {"Si144–C159": 3.34}}, {"eV_higher": 2.36, "net_spin_moment_mu_B": 0, "new_bonds_angstrom": {"Si144–Si166": 2.45, "C152–Si194": 2.0, "C159–H281": 1.1}, "broken_bonds_angstrom": {"Si137–C152": 2.96, "Si144–C159": 3.22}}]}, "charge 0": {"r²SCAN": [{"eV_higher": 0.54, "net_spin_moment_mu_B": 1, "new_bonds_angstrom": {"Si166–H281": 1.46}}, {"eV_higher": 0.78, "net_spin_moment_mu_B": 1, "new_bonds_angstrom": {"C159–H281": 1.1, "Si166–Si194": 2.33}, "broken_bonds_angstrom": {"Si144–C159": 3.17}}, {"eV_higher": 0.85, "net_spin_moment_mu_B": 1, "new_bonds_angstrom": {"Si194–H281": 1.51}}, {"eV_higher": 1.81, "net_spin_moment_mu_B": 1, "new_bonds_angstrom": {"Si166–Si194": 2.34, "O265–H281": 0.97}}]}, "charge −1": {"r²SCAN": [{"eV_higher": 0.36, "net_spin_moment_mu_B": 0, "new_bonds_angstrom": {"Si194–H281": 1.46}}, {"eV_higher": 0.66, "net_spin_moment_mu_B": 0, "new_bonds_angstrom": {"Si166–H281": 1.46}}, {"eV_higher": 0.93, "net_spin_moment_mu_B": 0, "new_bonds_angstrom": {"Si194–H281": 1.47}}]}}, "charges_tried_and_not_held_with_the_passivant": {"r²SCAN": {"+2": "a hole lay in the stack's own filled states, wholly or in part"}}, "run_times": ["r²SCAN relaxation in our DFT code, 50 runs (279 to 281 atoms): 40 to 1,385 s each on 16 vCPUs (AMD EPYC, AMD EPYC 9755, Intel Xeon, Intel Xeon 6975P-C).", "search of the defect's forms with the learned potential PET-MAD, 6 runs (279 to 281 atoms): 378 to 644 s each on 16 vCPUs (AMD EPYC).", "r²SCAN single point with a search for lower states in our DFT code, 9 runs (279 to 281 atoms): 90 to 370 s each on 16 vCPUs (AMD EPYC, Intel Xeon).", "r²SCAN rough single points on the proposed forms in our DFT code, 13 runs (279 to 281 atoms): 34 to 271 s each on 16 vCPUs (AMD EPYC, Intel Xeon, Intel Xeon 6975P-C, Intel Xeon Platinum 8488C).", "relaxations with a learned potential, and not DFT, 21 runs (279 to 281 atoms): 6 to 29 s each on one shared H100.", "HSE06 relaxation in our DFT code, 9 runs (279 to 281 atoms): 224 to 1,903 s each on 16 vCPUs (AMD EPYC, Intel Xeon, Intel Xeon 6975P-C).", "HSE06 single point with a search for lower states in our DFT code (280 atoms): 31 s on one H200.", "HSE06 relaxation in our DFT code, 7 runs (279 to 280 atoms): 13 to 39 s each on one H100.", "HSE06 single point with a search for lower states in our DFT code, 9 runs (279 to 280 atoms): 29 to 41 s each on one H100.", "HISS single point with a search for lower states in our DFT code, 9 runs (279 to 280 atoms): 45 to 67 s each on one H100.", "HISS single point with a search for lower states in our DFT code (280 atoms): 70 s on one H200.", "TASK single point with a search for lower states in our DFT code, 9 runs (279 to 280 atoms): 11 to 21 s each on one H100.", "TASK single point with a search for lower states in our DFT code (280 atoms): 89 s on 16 vCPUs (AMD EPYC).", "r²SCAN relaxation in our DFT code, 39 runs (280 to 281 atoms): 10 to 28 s each on one H100.", "r²SCAN single point with a search for lower states in our DFT code, 4 runs (280 atoms): 12 to 17 s each on one H100.", "r²SCAN displacements of hydrogen in our DFT code (280 atoms): 231 s on 16 vCPUs (AMD EPYC 9755).", "HSE06 single point with a search for lower states in our DFT code, 3 runs (281 atoms): 518 to 1,529 s each on 32 vCPUs (AMD EPYC, Intel Xeon)."]}